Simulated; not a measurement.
{"formula": "C15H16O4S", "space_group": "P-1", "property": "effective masses", "method": {"name": "r²SCAN+rVV10 without spin–orbit coupling or phonons, as the bare bands' conductivity masses, averaged over each edge's carriers at 300 K", "program": "The DFT code and BoltzTraP2 26.3.1"}, "notes": ["A carrier's mass is the harmonic mean over directions.", "The distance to the next band is the least at one k-point, among the states within 0.1 eV of the edge.", "A density-of-states mass gives the effective density of states at 300 K, and can lie under the conductivity mass where a band isn't parabolic.", "Values are capped at 50 mₑ. A heavier mass is only rough, and the interpolation's noise can make it far too light.", "Coordinates of k are in the reciprocal axes of the conventional cell.", "The remaining notes are on the crystal's structure and ground state.", "In a crystal of molecules, the gap in r²SCAN+rVV10 was typically 35 to 45% narrower than by G₀W₀ in our tests."], "structure": {"cell": {"a": 7.684, "b": 8.634, "c": 10.664, "alpha": 94.23, "beta": 96.93, "gamma": 108.01}, "sites": [["C", "2i", 0.0221, 0.2777, 0.0789], ["C", "2i", 0.0553, 0.5964, 0.7343], ["C", "2i", 0.0601, 0.3341, 0.2086], ["C", "2i", 0.1365, 0.7091, 0.9928], ["C", "2i", 0.1334, -0.0132, 0.3534], ["C", "2i", 0.1513, 0.2089, 0.017], ["C", "2i", 0.2105, 0.5823, 0.8087], ["C", "2i", 0.231, 0.8988, 0.4383], ["C", "2i", 0.2534, 0.6394, 0.9379], ["C", "2i", 0.2585, 0.7549, 0.3904], ["C", "2i", 0.2964, 0.961, 0.5655], ["C", "2i", 0.3464, 0.6715, 0.4688], ["C", "2i", 0.3866, 0.8796, 0.6451], ["C", "2i", 0.408, 0.7334, 0.595], ["C", "2i", 0.403, 0.0607, 0.826], ["H", "2i", 0.0248, 0.5523, 0.6338], ["H", "2i", -0.0012, 0.9028, 0.3077], ["H", "2i", 0.0767, 0.1177, -0.0636], ["H", "2i", 0.111, 0.0901, 0.4064], ["H", "2i", 0.1681, 0.7536, 0.0935], ["H", "2i", 0.2554, 0.3066, 0.9814], ["H", "2i", 0.1824, 0.3241, 0.2651], ["H", "2i", 0.2084, 0.7055, 0.2916], ["H", "2i", 0.214, 0.0331, 0.2784], ["H", "2i", 0.2264, 0.1535, 0.084], ["H", "2i", 0.2524, 0.0292, 0.8111], ["H", "2i", 0.279, 0.0751, 0.6012], ["H", "2i", 0.3654, 0.5576, 0.434], ["H", "2i", 0.3743, 0.627, 0.9942], ["H", "2i", 0.4648, 0.1755, 0.7877], ["H", "2i", 0.4535, 0.0735, 0.9273], ["O", "2i", 0.2527, 0.3773, 0.6329], ["O", "2i", 0.4554, 0.9304, 0.7693], ["O", "2i", 0.4842, 0.4598, 0.83], ["O", "2i", 0.4941, 0.6511, 0.678], ["S", "2i", 0.3586, 0.4985, 0.7363]], "relaxed_in": "r²SCAN+rVV10", "starting_structure": "a measured one from the Crystallography Open Database"}, "values": {"electron_mass_mₑ": 14, "electron_masses_by_direction_mₑ": {"at 23° from b": 8.4, "at 7° from [11−1]": 13, "at 25° from the normal to the bc plane": "over 50"}, "electron_density_of_states_mass_mₑ": 9.5, "effective_density_of_conduction_states_at_300_K_per_cm3": 7.3e+20, "conduction_bottom_at": "near k = (0.34, 0.05, 0.36)", "distance_to_the_next_conduction_band_eV": 0.04, "hole_mass_mₑ": 23, "hole_masses_by_direction_mₑ": {"at 9° from the normal to the bc plane": 11, "at 2° from b": 29, "normal to the ab plane": "over 50"}, "hole_density_of_states_mass_mₑ": 13, "effective_density_of_valence_states_at_300_K_per_cm3": 1.2e+21, "valence_top_at": "zone-boundary point k = (0.5, 0, 0)", "distance_to_the_next_valence_band_eV": 0.18}, "ground_state": {"method": "r²SCAN+rVV10", "program": "dft", "energy_above_hull_meV_per_atom": 205, "magnetic_order": "none"}, "notes_on_the_results": {"notes": ["The conduction band comes within 0.02 eV of its bottom at the zone-boundary point k = (0.5, 0, −0.5) too.", "Electrons, whose edge lies at a point near k = (0.34, 0.05, 0.36): 8.43 mₑ at 23° from b, 12.7 at 7° from [11−1] and 73 at 25° from the normal to the bc plane, with a harmonic mean of 14.2. Their band comes within 0.02 eV of that edge at the zone-boundary point k = (0.5, 0, −0.5), where the gap counts as direct. Their density-of-states mass, with all bands and valleys, is 9.47 mₑ. At the edge's own wavevector, the next band lies 0.24 eV higher. Among the states within 0.1 eV of the edge, that vertical distance falls to about 0.04 eV.", "The valence band comes within 0.02 eV of its top at the zone-boundary point k = (0.5, 0, −0.5) too.", "Holes, whose edge lies at the zone-boundary point k = (0.5, 0, 0): 10.8 mₑ at 9° from the normal to the bc plane, 29.4 at 2° from b and 630 normal to the ab plane, with a harmonic mean of 23.4. Their band comes within 0.02 eV of that edge at the zone-boundary point k = (0.5, 0, −0.5), where the gap counts as direct. Their density-of-states mass, with all bands and valleys, is 13.0 mₑ. At the edge's own wavevector, the next band lies 0.34 eV lower. Among the states within 0.1 eV of the edge, that vertical distance falls to about 0.18 eV.", "The remaining notes are on the crystal's structure and ground state.", "Its volume ends 9% smaller than in the measured structure from which it began. The calculation leaves out thermal and zero-point expansion."], "on_the_method": {"known_error": "We have no test on crystals of molecules or on bands as narrow as its electrons' and holes', whose masses depend strongly on the functional, and whose real carriers often hop as small polarons."}}, "run_times": {"this_property": ["r²SCAN+rVV10 single point with band energies, 5 runs (72 atoms, 18 k-points): from 9 s (bands at 2 k-points) to 55 s (bands at 320 k-points) on 16 vCPUs (AMD EPYC), summing to 2.7 min.", "BoltzTraP2, band interpolation and Boltzmann transport (72 atoms, 4 bands, 208 irreducible k-points): 3 s on 4 vCPUs (AMD EPYC).", "Together these used 43 vCPU-minutes."]}}